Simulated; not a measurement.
{"series": "Core levels of the products of the adsorption of CF3COOH on metals with adsorbed O", "what_changes": "the metal, with its usual cover of O", "about": "These values are gathered from the members' own records, and the series may have further members that aren't given here. A pair of members is compared in the methods that have both. The methods disagree on it if two put it in opposite orders, each by more than any stated margin, and it's otherwise too close to tell if one is within that margin. Signs are counted likewise. A percentage is null where the mean size is within the margin. Agreement between methods doesn't show that they're right.", "quantities": [{"quantity": "O 1s binding energy from the Fermi level, in eV", "methods_and_checks": ["Plane-wave PAW DFT in VASP 6.6.1, as the difference of total energies with and without a core hole, corrected on a surface for the hole's periodic images. Each functional takes the same structure, which r²SCAN+rVV10 in our DFT code relaxed, mostly from a learned potential's proposal. Each element's binding energies are tied to one measured line, so the functionals' agreement on their size shows little, and it's their changes between members that test them. The runs have a frozen core, and on our test molecules r²SCAN's 2p shifts of Al, Si, P and S were on average 6 to 7% larger than all-electron PySCF's, by up to 0.6 eV, and some metals' were off by as large a share or more. A small shift whose initial- and final-state parts nearly cancel can be off by a larger one. A member with unlike atoms of an element gives the sort that its note names. Unless the quantity names an element, that atom can be of another element from one member to the next, as the one that binds comes first. Outside metals each face has its own zero, its vacuum level, so a change of binding energy between faces includes that of their potentials, and spectra wouldn't show it as it stands. Members can differ in their site and coverage, and their own records have the known errors."], "members": [{"member": "Mo(110), with half a layer of O in threefold hollows (2×1)", "note": "1s of O in C2F3O2, bonded to C, and to 3 Mo of the surface; its sort is unchecked against measurements", "r²SCAN": 532.34, "RPBE": 532.27, "PBEsol": 532.46}, {"member": "Ir(111), with a quarter layer of O in fcc hollows (2×2)", "note": "1s of O in C2F3O2, bonded to C, and to Ir of the surface; its sort is unchecked against measurements", "r²SCAN": 531.8, "RPBE": 531.76, "PBEsol": 531.9}], "agreement": {"margin": 0.1, "all methods": {"on_each_member's_sign": {"agree": 2, "disagree": 0}, "on_each_pair's_order": {"agree": 1, "disagree": 0}}, "RPBE against r²SCAN": {"on_each_member's_sign": {"agree": 2, "disagree": 0}, "on_each_pair's_order": {"agree": 1, "disagree": 0}, "mean_difference": -0.055, "mean_absolute_difference_as_percent_of_the_mean_size": 0.0, "mean_absolute_difference_in_changes_between_members_as_percent_of_their_mean_size": 5.6}, "PBEsol against r²SCAN": {"on_each_member's_sign": {"agree": 2, "disagree": 0}, "on_each_pair's_order": {"agree": 1, "disagree": 0}, "mean_difference": 0.11, "mean_absolute_difference_as_percent_of_the_mean_size": 0.0, "mean_absolute_difference_in_changes_between_members_as_percent_of_their_mean_size": 3.7}}}, {"quantity": "shift from free CF3COOH's O bonded to C, in eV", "methods_and_checks": ["Plane-wave PAW DFT in VASP 6.6.1, as the difference of total energies with and without a core hole, corrected on a surface for the hole's periodic images. Each functional takes the same structure, which r²SCAN+rVV10 in our DFT code relaxed, mostly from a learned potential's proposal. Each element's binding energies are tied to one measured line, so the functionals' agreement on their size shows little, and it's their changes between members that test them. The runs have a frozen core, and on our test molecules r²SCAN's 2p shifts of Al, Si, P and S were on average 6 to 7% larger than all-electron PySCF's, by up to 0.6 eV, and some metals' were off by as large a share or more. A small shift whose initial- and final-state parts nearly cancel can be off by a larger one. A member with unlike atoms of an element gives the sort that its note names. Unless the quantity names an element, that atom can be of another element from one member to the next, as the one that binds comes first. Outside metals each face has its own zero, its vacuum level, so a change of binding energy between faces includes that of their potentials, and spectra wouldn't show it as it stands. Members can differ in their site and coverage, and their own records have the known errors."], "members": [{"member": "Mo(110), with half a layer of O in threefold hollows (2×1)", "note": "1s of O in C2F3O2, bonded to C, and to 3 Mo of the surface; counted from free CF3COOH's O bonded to C; its sort is unchecked against measurements", "RPBE": -2.11, "PBEsol": -1.87}, {"member": "Ir(111), with a quarter layer of O in fcc hollows (2×2)", "note": "1s of O in C2F3O2, bonded to C, and to Ir of the surface; counted from free CF3COOH's O bonded to C; its sort is unchecked against measurements", "r²SCAN": -1.95, "RPBE": -2.05, "PBEsol": -1.85}]}, {"quantity": "F 1s binding energy from the Fermi level, in eV", "methods_and_checks": ["Plane-wave PAW DFT in VASP 6.6.1, as the difference of total energies with and without a core hole, corrected on a surface for the hole's periodic images. Each functional takes the same structure, which r²SCAN+rVV10 in our DFT code relaxed, mostly from a learned potential's proposal. Each element's binding energies are tied to one measured line, so the functionals' agreement on their size shows little, and it's their changes between members that test them. The runs have a frozen core, and on our test molecules r²SCAN's 2p shifts of Al, Si, P and S were on average 6 to 7% larger than all-electron PySCF's, by up to 0.6 eV, and some metals' were off by as large a share or more. A small shift whose initial- and final-state parts nearly cancel can be off by a larger one. A member with unlike atoms of an element gives the sort that its note names. Unless the quantity names an element, that atom can be of another element from one member to the next, as the one that binds comes first. Outside metals each face has its own zero, its vacuum level, so a change of binding energy between faces includes that of their potentials, and spectra wouldn't show it as it stands. Members can differ in their site and coverage, and their own records have the known errors."], "members": [{"member": "Mo(110), with half a layer of O in threefold hollows (2×1)", "note": "1s of F in C2F3O2, bonded to C; its sort is unchecked against measurements", "r²SCAN": 688.06, "RPBE": 688.0, "PBEsol": 687.99}, {"member": "Ir(111), with a quarter layer of O in fcc hollows (2×2)", "note": "1s of F in C2F3O2, bonded to C; its sort is unchecked against measurements", "r²SCAN": 687.56, "RPBE": 687.54, "PBEsol": 687.52}], "agreement": {"margin": 0.1, "all methods": {"on_each_member's_sign": {"agree": 2, "disagree": 0}, "on_each_pair's_order": {"agree": 1, "disagree": 0}}, "RPBE against r²SCAN": {"on_each_member's_sign": {"agree": 2, "disagree": 0}, "on_each_pair's_order": {"agree": 1, "disagree": 0}, "mean_difference": -0.04, "mean_absolute_difference_as_percent_of_the_mean_size": 0.0, "mean_absolute_difference_in_changes_between_members_as_percent_of_their_mean_size": 8.0}, "PBEsol against r²SCAN": {"on_each_member's_sign": {"agree": 2, "disagree": 0}, "on_each_pair's_order": {"agree": 1, "disagree": 0}, "mean_difference": -0.055, "mean_absolute_difference_as_percent_of_the_mean_size": 0.0, "mean_absolute_difference_in_changes_between_members_as_percent_of_their_mean_size": 6.0}}}, {"quantity": "shift from free CF3COOH's F bonded to C, in eV", "methods_and_checks": ["Plane-wave PAW DFT in VASP 6.6.1, as the difference of total energies with and without a core hole, corrected on a surface for the hole's periodic images. Each functional takes the same structure, which r²SCAN+rVV10 in our DFT code relaxed, mostly from a learned potential's proposal. Each element's binding energies are tied to one measured line, so the functionals' agreement on their size shows little, and it's their changes between members that test them. The runs have a frozen core, and on our test molecules r²SCAN's 2p shifts of Al, Si, P and S were on average 6 to 7% larger than all-electron PySCF's, by up to 0.6 eV, and some metals' were off by as large a share or more. A small shift whose initial- and final-state parts nearly cancel can be off by a larger one. A member with unlike atoms of an element gives the sort that its note names. Unless the quantity names an element, that atom can be of another element from one member to the next, as the one that binds comes first. Outside metals each face has its own zero, its vacuum level, so a change of binding energy between faces includes that of their potentials, and spectra wouldn't show it as it stands. Members can differ in their site and coverage, and their own records have the known errors."], "members": [{"member": "Mo(110), with half a layer of O in threefold hollows (2×1)", "note": "1s of F in C2F3O2, bonded to C; counted from free CF3COOH's F bonded to C; its sort is unchecked against measurements", "r²SCAN": -1.42, "RPBE": -1.46, "PBEsol": -1.39}, {"member": "Ir(111), with a quarter layer of O in fcc hollows (2×2)", "note": "1s of F in C2F3O2, bonded to C; counted from free CF3COOH's F bonded to C; its sort is unchecked against measurements", "r²SCAN": -1.31, "RPBE": -1.35, "PBEsol": -1.28}], "agreement": {"margin": 0.1, "all methods": {"on_each_member's_sign": {"agree": 2, "disagree": 0}, "on_each_pair's_order": {"agree": 1, "disagree": 0}}, "RPBE against r²SCAN": {"on_each_member's_sign": {"agree": 2, "disagree": 0}, "on_each_pair's_order": {"agree": 1, "disagree": 0}, "mean_difference": -0.04, "mean_absolute_difference_as_percent_of_the_mean_size": 2.9, "mean_absolute_difference_in_changes_between_members_as_percent_of_their_mean_size": 0.0}, "PBEsol against r²SCAN": {"on_each_member's_sign": {"agree": 2, "disagree": 0}, "on_each_pair's_order": {"agree": 1, "disagree": 0}, "mean_difference": 0.03, "mean_absolute_difference_as_percent_of_the_mean_size": 2.2, "mean_absolute_difference_in_changes_between_members_as_percent_of_their_mean_size": 0.0}}}, {"quantity": "C 1s binding energy from the Fermi level, in eV", "methods_and_checks": ["Plane-wave PAW DFT in VASP 6.6.1, as the difference of total energies with and without a core hole, corrected on a surface for the hole's periodic images. Each functional takes the same structure, which r²SCAN+rVV10 in our DFT code relaxed, mostly from a learned potential's proposal. Each element's binding energies are tied to one measured line, so the functionals' agreement on their size shows little, and it's their changes between members that test them. The runs have a frozen core, and on our test molecules r²SCAN's 2p shifts of Al, Si, P and S were on average 6 to 7% larger than all-electron PySCF's, by up to 0.6 eV, and some metals' were off by as large a share or more. A small shift whose initial- and final-state parts nearly cancel can be off by a larger one. A member with unlike atoms of an element gives the sort that its note names. Unless the quantity names an element, that atom can be of another element from one member to the next, as the one that binds comes first. Outside metals each face has its own zero, its vacuum level, so a change of binding energy between faces includes that of their potentials, and spectra wouldn't show it as it stands. Members can differ in their site and coverage, and their own records have the known errors."], "members": [{"member": "Mo(110), with half a layer of O in threefold hollows (2×1)", "note": "1s of C in C2F3O2, bonded to 2 O and C; its sort is unchecked against measurements", "r²SCAN": 287.48, "RPBE": 287.22, "PBEsol": 287.35}, {"member": "Ir(111), with a quarter layer of O in fcc hollows (2×2)", "note": "1s of C in C2F3O2, bonded to 2 O and C; its sort is unchecked against measurements", "r²SCAN": 287.39, "RPBE": 287.18, "PBEsol": 287.31}], "agreement": {"margin": 0.1, "all methods": {"on_each_member's_sign": {"agree": 2, "disagree": 0}, "on_each_pair's_order": {"agree": 0, "disagree": 0, "too_close_to_tell": 1}}, "RPBE against r²SCAN": {"on_each_member's_sign": {"agree": 2, "disagree": 0}, "on_each_pair's_order": {"agree": 0, "disagree": 0, "too_close_to_tell": 1}, "mean_difference": -0.235, "mean_absolute_difference_as_percent_of_the_mean_size": 0.1, "mean_absolute_difference_in_changes_between_members_as_percent_of_their_mean_size": null}, "PBEsol against r²SCAN": {"on_each_member's_sign": {"agree": 2, "disagree": 0}, "on_each_pair's_order": {"agree": 0, "disagree": 0, "too_close_to_tell": 1}, "mean_difference": -0.105, "mean_absolute_difference_as_percent_of_the_mean_size": 0.0, "mean_absolute_difference_in_changes_between_members_as_percent_of_their_mean_size": null}}}, {"quantity": "shift from free CF3COOH's C bonded to 2 O and C, in eV", "methods_and_checks": ["Plane-wave PAW DFT in VASP 6.6.1, as the difference of total energies with and without a core hole, corrected on a surface for the hole's periodic images. Each functional takes the same structure, which r²SCAN+rVV10 in our DFT code relaxed, mostly from a learned potential's proposal. Each element's binding energies are tied to one measured line, so the functionals' agreement on their size shows little, and it's their changes between members that test them. The runs have a frozen core, and on our test molecules r²SCAN's 2p shifts of Al, Si, P and S were on average 6 to 7% larger than all-electron PySCF's, by up to 0.6 eV, and some metals' were off by as large a share or more. A small shift whose initial- and final-state parts nearly cancel can be off by a larger one. A member with unlike atoms of an element gives the sort that its note names. Unless the quantity names an element, that atom can be of another element from one member to the next, as the one that binds comes first. Outside metals each face has its own zero, its vacuum level, so a change of binding energy between faces includes that of their potentials, and spectra wouldn't show it as it stands. Members can differ in their site and coverage, and their own records have the known errors."], "members": [{"member": "Mo(110), with half a layer of O in threefold hollows (2×1)", "note": "1s of C in C2F3O2, bonded to 2 O and C; counted from free CF3COOH's C bonded to 2 O and C; its sort is unchecked against measurements", "r²SCAN": -3.83, "RPBE": -3.89, "PBEsol": -3.74}, {"member": "Ir(111), with a quarter layer of O in fcc hollows (2×2)", "note": "1s of C in C2F3O2, bonded to 2 O and C; counted from free CF3COOH's C bonded to 2 O and C; its sort is unchecked against measurements", "r²SCAN": -3.29, "RPBE": -3.37, "PBEsol": -3.2}], "agreement": {"margin": 0.1, "all methods": {"on_each_member's_sign": {"agree": 2, "disagree": 0}, "on_each_pair's_order": {"agree": 1, "disagree": 0}}, "RPBE against r²SCAN": {"on_each_member's_sign": {"agree": 2, "disagree": 0}, "on_each_pair's_order": {"agree": 1, "disagree": 0}, "mean_difference": -0.07, "mean_absolute_difference_as_percent_of_the_mean_size": 2.0, "mean_absolute_difference_in_changes_between_members_as_percent_of_their_mean_size": 3.7}, "PBEsol against r²SCAN": {"on_each_member's_sign": {"agree": 2, "disagree": 0}, "on_each_pair's_order": {"agree": 1, "disagree": 0}, "mean_difference": 0.09, "mean_absolute_difference_as_percent_of_the_mean_size": 2.5, "mean_absolute_difference_in_changes_between_members_as_percent_of_their_mean_size": 0.0}}}, {"quantity": "shift from free CF3COOH's C bonded to 3 F and C, in eV", "methods_and_checks": ["Plane-wave PAW DFT in VASP 6.6.1, as the difference of total energies with and without a core hole, corrected on a surface for the hole's periodic images. Each functional takes the same structure, which r²SCAN+rVV10 in our DFT code relaxed, mostly from a learned potential's proposal. Each element's binding energies are tied to one measured line, so the functionals' agreement on their size shows little, and it's their changes between members that test them. The runs have a frozen core, and on our test molecules r²SCAN's 2p shifts of Al, Si, P and S were on average 6 to 7% larger than all-electron PySCF's, by up to 0.6 eV, and some metals' were off by as large a share or more. A small shift whose initial- and final-state parts nearly cancel can be off by a larger one. A member with unlike atoms of an element gives the sort that its note names. Unless the quantity names an element, that atom can be of another element from one member to the next, as the one that binds comes first. Outside metals each face has its own zero, its vacuum level, so a change of binding energy between faces includes that of their potentials, and spectra wouldn't show it as it stands. Members can differ in their site and coverage, and their own records have the known errors."], "members": [{"member": "Mo(110), with half a layer of O in threefold hollows (2×1)", "note": "1s of C in C2F3O2, bonded to 3 F and C; counted from free CF3COOH's C bonded to 3 F and C; its sort is unchecked against measurements", "r²SCAN": -2.07, "RPBE": -2.16, "PBEsol": -2.07}, {"member": "Ir(111), with a quarter layer of O in fcc hollows (2×2)", "note": "1s of C in C2F3O2, bonded to 3 F and C; counted from free CF3COOH's C bonded to 3 F and C; its sort is unchecked against measurements", "r²SCAN": -1.6, "RPBE": -1.67, "PBEsol": -1.57}], "agreement": {"margin": 0.1, "all methods": {"on_each_member's_sign": {"agree": 2, "disagree": 0}, "on_each_pair's_order": {"agree": 1, "disagree": 0}}, "RPBE against r²SCAN": {"on_each_member's_sign": {"agree": 2, "disagree": 0}, "on_each_pair's_order": {"agree": 1, "disagree": 0}, "mean_difference": -0.08, "mean_absolute_difference_as_percent_of_the_mean_size": 4.4, "mean_absolute_difference_in_changes_between_members_as_percent_of_their_mean_size": 4.3}, "PBEsol against r²SCAN": {"on_each_member's_sign": {"agree": 2, "disagree": 0}, "on_each_pair's_order": {"agree": 1, "disagree": 0}, "mean_difference": 0.015, "mean_absolute_difference_as_percent_of_the_mean_size": 0.8, "mean_absolute_difference_in_changes_between_members_as_percent_of_their_mean_size": 6.4}}}, {"quantity": "shift from the substrate's own line, of a surface atom that the species has changed, in eV", "methods_and_checks": ["Plane-wave PAW DFT in VASP 6.6.1, as the difference of total energies with and without a core hole, corrected on a surface for the hole's periodic images. Each functional takes the same structure, which r²SCAN+rVV10 in our DFT code relaxed, mostly from a learned potential's proposal. Each element's binding energies are tied to one measured line, so the functionals' agreement on their size shows little, and it's their changes between members that test them. The runs have a frozen core, and on our test molecules r²SCAN's 2p shifts of Al, Si, P and S were on average 6 to 7% larger than all-electron PySCF's, by up to 0.6 eV, and some metals' were off by as large a share or more. A small shift whose initial- and final-state parts nearly cancel can be off by a larger one. A member with unlike atoms of an element gives the sort that its note names. Unless the quantity names an element, that atom can be of another element from one member to the next, as the one that binds comes first. Outside metals each face has its own zero, its vacuum level, so a change of binding energy between faces includes that of their potentials, and spectra wouldn't show it as it stands. Members can differ in their site and coverage, and their own records have the known errors."], "members": [{"member": "Mo(110), with half a layer of O in threefold hollows (2×1)", "note": "3d5/2 of surface Mo bonded to O and 10 Mo, and to O of the species; its sort is unchecked against measurements", "r²SCAN": 0.34, "RPBE": 0.3, "PBEsol": 0.3}, {"member": "Ir(111), with a quarter layer of O in fcc hollows (2×2)", "note": "4f7/2 of surface Ir bonded to 9 Ir, and to O of the species; its sort is unchecked against measurements", "r²SCAN": -0.22, "RPBE": -0.22, "PBEsol": -0.21}], "agreement": {"margin": 0.1, "all methods": {"on_each_member's_sign": {"agree": 2, "disagree": 0}, "on_each_pair's_order": {"agree": 1, "disagree": 0}}, "RPBE against r²SCAN": {"on_each_member's_sign": {"agree": 2, "disagree": 0}, "on_each_pair's_order": {"agree": 1, "disagree": 0}, "mean_difference": -0.02, "mean_absolute_difference_as_percent_of_the_mean_size": 7.1, "mean_absolute_difference_in_changes_between_members_as_percent_of_their_mean_size": 7.1}, "PBEsol against r²SCAN": {"on_each_member's_sign": {"agree": 2, "disagree": 0}, "on_each_pair's_order": {"agree": 1, "disagree": 0}, "mean_difference": -0.015, "mean_absolute_difference_as_percent_of_the_mean_size": 8.9, "mean_absolute_difference_in_changes_between_members_as_percent_of_their_mean_size": 8.9}}}]}